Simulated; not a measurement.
{"formula": "ScO", "space_group": "Pmmn", "property": "optical response and colour of a metal", "method": {"name": "r²SCAN", "program": "dft", "known_error": "In our tests on 21 metals, its reflectance near 633 nm missed the measured one by 4 percentage points in the median, but by 19 to 28 in copper, TiN and AuAl₂, and in an earlier test by 38 in VN."}, "notes": ["The spectrum is that of independent particles, without local fields or spin–orbit coupling. The free electrons' damping isn't calculated, but taken as 0.1 eV. The transitions between bands are smeared by 0.1 eV, and their lifetimes, which would smooth peaks and dips, are left out.", "A reflectance is a flat surface's at normal incidence, and the colour is that of its mirror reflection in daylight. They and ε are means over polarisations. The film is free-standing and has that mean ε, and the sunlight is AM1.5G. The sphere is far smaller than the wavelength, and a value for a range is a mean over photon energy. The dip is the lowest clear local minimum from 390 to 750 nm, and its place is only rough.", "The lowest plasmon is taken as the first energy at which ε₁ rises through zero with an ε₂ under 2, or under 5 if that zero is sharp. The strongest peak of energy loss can lie far higher. Over 8 eV ε₁ often grazes zero, so the plasmon can be many eV wide, and another zero could have counted. Its energy hasn't been tested against measurement."], "structure": {"origin_choice": 2, "cell": {"a": 3.446, "b": 10.207, "c": 4.911}, "sites": [["Sc", "2a", 0.25, 0.25, 0.1835], ["Sc", "4e", 0.25, 0.5732, 0.273], ["O", "2b", 0.25, 0.75, 0.0457], ["O", "4e", 0.25, 0.1079, 0.49]], "relaxed_in": "r²SCAN", "starting_structure": "a calculated one from the Alexandria database"}, "values": {"unscreened_plasma_energy_of_free_electrons_eV": 2.3, "least_unscreened_plasma_energy_over_polarisations_eV": 1.54, "polarisation_of_plasmon_and_onset": "along a", "lowest_plasmon_eV": 9.49, "interband_onset_eV": 0.53, "reflectance_percent": {"450 nm": 15, "550 nm": 20, "633 nm": 33, "650 nm": 36}, "permittivity_at_633_nm": {"ε1": -0.42, "ε2": 5.2}, "dip_in_reflectance": {"wavelength_nm": 400, "reflectance_percent": 13}, "interband_ε2": {"0.5 eV": 1.9, "0.75 eV": 5.5, "1 eV": 8.8, "1.25 eV": 11, "1.5 eV": 11, "2 eV": 4.6, "3 eV": 2.4, "5 eV": 3.0}, "plasmonic_quality_−ε1/ε2_at_633_nm": 0.08, "colour_CIELAB": {"L*": 54, "a*": 10, "b*": 13, "C*": 17}, "sunlight_absorbed_by_an_opaque_piece_percent": 68, "daylight_through_a_10_nm_film_percent": 68, "width_of_hyperbolic_range_eV": 0.19, "absorption_of_a_small_sphere_in_water_um2_per_um3": {"400 to 700 nm": 23, "700 to 1350 nm": 11}, "mean_interband_ε2_from_800_to_2500_nm": 8.2}, "ground_state": {"method": "r²SCAN", "program": "dft", "energy_above_hull_meV_per_atom": 76, "magnetic_order": "none"}, "notes_on_the_results": {"notes": ["The free electrons' plasma energy is 2.30 eV (2.8 along a, 1.5 along b and 2.4 along c). The plasmon is given for light polarised along a, where the crystal conducts best. That polarisation's ε₁ first rises through zero at 0.74 eV, but with an ε₂ of 5.5 that is too damped to count as a plasmon. The lowest zero that is sharp, or has little loss, is the plasmon at 9.49 eV. By axis, the lowest plasmons are: none under 8 eV (a zero at 0.74 eV is too damped) along a, none under 8 eV (a zero at 0.36 eV is too damped) along b and 0.61 eV along c.", "Up to 8 eV, the mean ε₂ of the transitions between bands has local peaks of 11 at 1.2 eV, 3.0 at 3.7 eV and 3.3 at 5.6 eV. For light polarised along a, the ε₂ of the transitions between bands first reaches 1 at 0.53 eV. A clear window, in which it stays under 1 just above the plasmon, is looked for only where the plasmon lies under 5 eV.", "At 633 nm, depending on the polarisation, it reflects 36% along a, 36% along b and 28% along c, a contrast of 8 points.", "Between 0.5 and 5 eV, a small sphere of it in water absorbs with its most prominent peak at 1.97 eV, where its cross-section for each volume is 30 μm² per μm³ and ε is −0.88 + 5.2i for the polarisation that absorbs most. The sphere's plasmon needs ε₁ near −3.5 and a small ε₂.", "From 0.44 eV to 0.63 eV the crystal is hyperbolic: ε₁ is negative for one polarisation and positive for another, and in both larger in size than ε₂. The loss matters least at 0.61 eV, where ε is −7.1 + 5.3i along a, 9.6 + 7.4i along b and 0.18 + 3.8i along c. Its lower end is set by the positive ε₁, and just beyond it ε is 5.4 + 5.5i along b. Its upper end is set by the negative ε₁, and just beyond it ε is −5.0 + 5.2i along a."]}, "run_times": {"this_property": ["r²SCAN single point with independent-particle optics (12 atoms, 324 k-points, 84 empty bands): 32 min on 4 vCPUs (AMD EPYC)."]}}